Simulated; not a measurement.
{"formula": "Rh18Zn11B8", "space_group": "P4/mbm", "property": "electric field gradients and quadrupole couplings", "method": {"name": "r²SCAN", "program": "dft", "known_error": "In our tests on 74 crystals, 83 quadrupole couplings of various elements lay typically 10% from the measured ones, and within 25% four times in five, though small ones can be far off."}, "notes": ["The gradients are for atoms at rest. Vzz is the tensor's principal value of largest size. A coupling is the size of eQVzz/h, for the isotope's tabulated quadrupole moment Q (Stone, IAEA, INDC(NDS)-0833, 2021). A site's number counts its element's sites in the structure's order."], "caution": "Some of these results are doubtful; see the notes after them.", "values": {"sites": {"Rh1": {"Vzz_1e21_V_per_m2": -2.12, "asymmetry": 0.39}, "Rh2": {"Vzz_1e21_V_per_m2": 1.4, "asymmetry": 0.07}, "Rh3": {"Vzz_1e21_V_per_m2": -1.14, "asymmetry": 0.46}, "Rh4": {"Vzz_1e21_V_per_m2": -3.9, "asymmetry": 0.55}, "Rh5": {"Vzz_1e21_V_per_m2": 2.81, "asymmetry": 0.62}, "Zn1": {"Vzz_1e21_V_per_m2": -0.67, "asymmetry": 0.0, "isotope": "67Zn", "quadrupole_coupling_size_MHz": 1.98, "highest_NQR_line_MHz": 0.594}, "Zn2": {"Vzz_1e21_V_per_m2": 1.73, "asymmetry": 0.94, "isotope": "67Zn", "quadrupole_coupling_size_MHz": 5.1, "highest_NQR_line_MHz": 1.36}, "Zn3": {"Vzz_1e21_V_per_m2": -0.63, "asymmetry": 0.33, "isotope": "67Zn", "quadrupole_coupling_size_MHz": 1.87, "highest_NQR_line_MHz": 0.549}, "Zn4": {"Vzz_1e21_V_per_m2": 1.07, "asymmetry": 0.93, "isotope": "67Zn", "quadrupole_coupling_size_MHz": 3.16, "highest_NQR_line_MHz": 0.846}, "Zn5": {"Vzz_1e21_V_per_m2": -2.3, "asymmetry": 0.37, "isotope": "67Zn", "quadrupole_coupling_size_MHz": 6.8, "highest_NQR_line_MHz": 1.99}, "B1": {"Vzz_1e21_V_per_m2": 0.3, "asymmetry": 0.9, "Vzz_axis": "at right angles to c", "isotope": "11B", "quadrupole_coupling_size_MHz": 0.29, "highest_NQR_line_MHz": 0.163}, "B2": {"Vzz_1e21_V_per_m2": 0.48, "asymmetry": 0.48, "Vzz_axis": "at right angles to c", "isotope": "11B", "quadrupole_coupling_size_MHz": 0.471, "highest_NQR_line_MHz": 0.244}}}, "structure": {"cell": {"a": 17.695, "c": 2.858}, "sites": [["Rh", "4g", 0.0802, 0.5802, 0], ["Rh", "8i", 0.0475, 0.3255, 0], ["Rh", "8i", 0.0658, 0.8989, 0], ["Rh", "8i", 0.0904, 0.7422, 0], ["Rh", "8i", 0.1593, 0.2115, 0], ["Zn", "2b", 0, 0, 0.5], ["Zn", "4h", 0.2127, 0.7127, 0.5], ["Zn", "4h", 0.3317, 0.8317, 0.5], ["Zn", "4h", 0.4494, 0.9494, 0.5], ["Zn", "8j", 0.032, 0.1876, 0.5], ["B", "8j", 0.0392, 0.6652, 0.5], ["B", "8j", 0.1234, 0.8329, 0.5]], "relaxed_in": "r²SCAN", "starting_structure": "a measured one from the Crystallography Open Database"}, "ground_state": {"method": "r²SCAN", "program": "dft", "energy_above_hull_meV_per_atom": 6, "magnetic_order": "none"}, "notes_on_the_results": {"notes": ["By Löwdin's projections, B1's p orbital along the axis of Vzz holds 0.87 electrons, and the two across it 0.84 each on average; B2's p orbital along the axis of Vzz holds 0.87 electrons, and the two across it 0.86 each on average. These counts move charge from anions to cations, so they compare only between sites with like neighbours, and to about 0.03 electron. In our tests an imbalance of under 0.2 electron followed the gradient poorly.", "At Rh1, Rh2, Rh3, Rh4, Rh5, Zn1, Zn2, Zn3, Zn4 and Zn5, a coarser mesh of k-points may change the gradient by up to a quarter, or by 0.04 × 10²¹ V/m² where it is small.", "Where the asymmetry is near 1, Vzz's sign and axis say little."]}, "run_times": {"this_property": ["r²SCAN single point with electric field gradients, 2 runs (74 atoms): 55 s (56 k-points) and 2.2 min (104 k-points) on 16 vCPUs (AMD EPYC).", "r²SCAN single point (74 atoms, 153 k-points): 4.4 min on 16 vCPUs (AMD EPYC).", "Together these used 2.0 vCPU-hours."]}}